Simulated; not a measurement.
{"property": "XPS core-level shifts at a defect", "host": "germanium", "formula": "Ge", "space_group": "Fd-3m", "defect": "P on a site of Ge next to an interstitial O", "symbol": "P_Ge–O_i(+1)", "charge": 1, "series": ["Core-level shifts of O in germanium", "Core-level shifts of P in germanium", "Core-level shifts of the host's atoms around a guest on a site of Ge next to an interstitial O in germanium"], "method": "Every value is calculated by DFT, and not measured, in the plane-wave PAW program VASP 6.6.1. The cell has 216 sites, on the measured lattice (at 298 K, doi:10.1107/S0021889875010965), with one mean-value k-point, a cutoff of 410 eV, a finer grid for the density than usual and the PAW files Ge_GW, O and P_GW. The Ge that gets a hole has Ge_d_GW instead, whose d shell is in the valence, both with the hole and without, but not in the relaxation or the table of atoms. The start is the lowest state of this charge in an earlier search of many sites, shapes and spins, in r²SCAN and HSE06. Its relaxation is in the meta-GGA r²SCAN, as a closed shell. That state's bonds, charges and core levels are used to choose at most three atoms, within 5.5 Å of the defect. On that structure, r²SCAN, the screened hybrid HSE06 and the GGA PBEsol give each one's binding energy as the difference of two total energies (ΔSCF), without and with a whole core hole. Its electron leaves the cell, the valence electrons relax, and the atoms and the other core electrons are held. The hole has no spin, and there is no spin–orbit coupling. Such an energy holds a constant of the PAW file, so only its shift is given, from a reference in the same supercell. Our own code aligns each cell with the perfect one by its far atoms' core levels, and takes out the potential of a charged defect's images, as Kumagai and Oba's point charges (Phys. Rev. B 89, 195205) in the crystal's calculated static permittivity. Bader charges are from critic2, with the smooth valence density summed in the whole density's basins, so they can differ from all-electron ones. The warm-ups start from neutral atoms' density, which in a charged cell draws a harmless warning from VASP's mixer (BRMIX).", "definitions": "A positive shift is to a higher binding energy. It's that between two peaks of one sample, with one Fermi level, in the limit of few defects. A defect that moves the Fermi level also moves all the peaks together, which isn't counted. A charged defect's own potential is counted, with no screening by free carriers or by a nearby defect of the other sign. The initial-state part is from the Kohn–Sham core level in the ground state, and the screening part is the rest, which is negative where the electrons screen the hole better than at the reference. The final state is the one that an SCF with a closed shell reached, and there are no satellites, widths or intensities. Few atoms lie beside a dilute defect, so a shift doesn't show that its peak could be seen. A small v is a vacancy.", "lab_check": "This method missed its lab check, whose mark was a mean miss of 25%. On 36 shifts of a host's atom with one or two known bonds changed, r²SCAN's mean miss was 0.63 eV, or 56% of the measured shifts' mean size (59% in HSE06 and 52% in PBEsol). Of the 34 that were measured at 0.3 eV or more, it gave 33 the right sign and 1 almost no shift, but it gave the smaller shift of Si–H in silicon the wrong sign. All are lines of O, C, Si, Ge or As, so no metal's line was checked, and none was measured at a lone defect in a bulk crystal. They are of the same bond at a surface, at an interface or in a film, where its strain, screening and charge differ. Our shift was too large in 13 of the 14 where our defect was charged (mostly O–H), and too small in 15 of the 22 where it was neutral. On 6 shifts between two forms of a guest, mostly in heavily doped or implanted samples, r²SCAN's mean miss was 2.55 eV (89%), with every sign right. Most of that miss is from two shifts in SiO₂ between forms of opposite charge, which it made about 2.5 times too large.", "known_error": "In our tests in r²SCAN, a cell about twice as large moved 35 shifts at 16 charged defects by a mean 0.02 eV (1.5% of their mean size) and at most 0.08, and 12 shifts at 6 neutral ones by a mean 0.04 eV (6%) and at most 0.15, at a deep defect in silicon. A cutoff of 600 eV with harder PAW files for the light elements moved 20 shifts by a mean 0.01 eV (0.7%). Like atoms' core levels in the perfect cells differ by up to 0.04 eV, and mostly by under 0.01, so a shift of under 0.1 eV means little. Searching 61 defects again, with three times the random moves, found a lower state at 7 of their 183 stable charges (4%).", "notes": ["With one k-point, atoms that should be alike beside a deep defect in silicon can differ in their places and shifts, and the most shifted of them is the one given. This host's narrow gap probably gives it the same error.", "In our tests on a few gas molecules, the frozen core of this PAW file for P made P 2p shifts about 8% larger than all-electron ΔSCF's in PySCF."], "lines": [{"line": "O 1s", "atom": "O1", "which": "the defect's own O", "neighbours_in_r²SCAN": "1 P at 1.57 Å and 1 Ge at 1.84 Å", "Bader_charge_in_r²SCAN_e": -1.46, "against": "the line of O_i(0) in the same crystal", "shift_eV": {"r²SCAN": 1.67, "HSE06": 1.66, "PBEsol": 1.52}, "agreement_between_methods": "The three methods agree on the sign. They span 0.15 eV, or 9% of their mean size.", "parts_in_r²SCAN_eV": {"initial_state": 1.36, "screening": 0.31}, "alignment_and_images_included_in_r²SCAN_eV": 0.15, "reference_sites_in_r²SCAN": [{"neighbours": "2 Ge at 1.79 Å", "Bader_charge_e": -1.22}]}, {"line": "P 2p", "atom": "P2", "which": "the defect's own P", "neighbours_in_r²SCAN": "1 O at 1.57 Å and 3 Ge at 2.38 to 2.39 Å", "Bader_charge_in_r²SCAN_e": 0.56, "against": "the line of P_Ge(+1) in the same crystal", "note": "With the hole in the reference the lowest empty level lies only 0.19 eV in PBEsol above the highest filled one, at this k-point. So some charge may have fallen towards that hole, or another final state may lie close by, and this shift is less sure.", "shift_eV": {"r²SCAN": 1.03, "HSE06": 1.05, "PBEsol": 0.92}, "agreement_between_methods": "The three methods agree on the sign. They span 0.13 eV, or 13% of their mean size.", "parts_in_r²SCAN_eV": {"initial_state": 0.7, "screening": 0.33}, "alignment_and_images_included_in_r²SCAN_eV": 0.01, "reference_sites_in_r²SCAN": [{"neighbours": "4 Ge at 2.42 Å", "Bader_charge_e": -0.59}]}, {"line": "Ge 2p", "atom": "Ge3", "which": "the Ge whose bonds the defect changes most, or one of several such, which is on or near a site of its own, 1.8 Å from the nearest part of the defect", "neighbours_in_r²SCAN": "1 O at 1.84 Å and 3 Ge at 2.42 to 2.43 Å", "Bader_charge_in_r²SCAN_e": 0.5, "against": "the line of Ge in the perfect crystal", "shift_eV": {"r²SCAN": 0.76, "HSE06": 0.77, "PBEsol": 0.67}, "agreement_between_methods": "The three methods agree on the sign. They span 0.10 eV, or 14% of their mean size.", "parts_in_r²SCAN_eV": {"initial_state": 0.52, "screening": 0.24}, "alignment_and_images_included_in_r²SCAN_eV": 0.16, "reference_sites_in_r²SCAN": [{"neighbours": "4 Ge at 2.45 Å", "Bader_charge_e": 0.0}]}], "structure_in_r²SCAN": {"shape": "One O lies between the sites, with 1 P at 1.57 Å and 1 Ge at 1.84 Å. One P lies 0.39 Å from a 4-fold site of Ge, with 1 O at 1.57 Å and 3 Ge at 2.38 to 2.39 Å. Those two atoms are 1.57 Å apart.", "largest_force_eV_per_Å": 0.03, "triplet_above_the_closed_shell_at_this_structure_and_k_point_eV": 0.73, "nearest_and_most_shifted_atoms": {"columns": "atom, x, y and z (Å from the defect's middle), Bader charge (e), and initial-state shift (eV; Ge 2p, O 1s and P 2p) from its own site in the perfect crystal, or for one of the defect's own atoms from its reference. The initial-state shifts of Ge are rough here, with the d shell frozen, which has moved them by up to 0.6 eV, or more than their size", "rows": ["O1 0.591 0.342 0.386 -1.46 +1.36", "P2 -0.590 -0.342 -0.386 +0.56 +0.70", "Ge3 1.277 1.604 1.544 +0.50 +0.46", "Ge4 0.916 -1.636 -1.699 +0.16 +0.43", "Ge5 -1.890 -1.551 1.210 +0.12 +0.45", "Ge6 -1.869 1.274 -1.598 +0.12 +0.48", "Ge7 2.523 -0.051 2.804 +0.00 +0.08", "Ge8 2.513 2.858 -0.126 -0.01 +0.08", "Ge9 -0.444 2.809 2.748 -0.02 +0.15", "Ge10 2.367 -2.889 -0.139 +0.01 +0.30", "Ge11 -3.277 -0.137 -3.015 +0.00 +0.22", "Ge12 -3.292 -2.966 -0.198 +0.00 +0.20", "Ge13 3.806 -1.467 1.268 +0.02 +0.23", "Ge14 2.370 -0.076 -2.955 +0.01 +0.29", "Ge15 -0.480 -3.027 -3.089 -0.01 +0.11", "Ge16 3.810 1.328 -1.532 +0.02 +0.23", "Ge17 -0.392 -2.889 2.646 +0.01 +0.30", "Ge18 -0.385 2.713 -2.955 +0.01 +0.29"]}, "references": {"O_i(0)": "One O lies between the sites, with 2 Ge at 1.79 Å. Of the host's other atoms, these have drawn apart: Ge–Ge from 2.45 to 3.36 Å.", "P_Ge(+1)": "One P lies on a 4-fold site of Ge, with 4 Ge at 2.42 Å."}, "primitive_cell_Å": ["0.0000 2.8289 -2.8289", "-2.8285 -2.8288 0.0000", "0.0000 2.8289 2.8289"], "supercell_matrix": [[3, 6, 3], [3, 0, 3], [3, 0, -3]], "nearest_image_Å": 17}, "run_times": ["r²SCAN relaxation in VASP, with core levels and a triplet's single point, 2 runs (216 to 217 atoms): 1,242 to 4,389 s each on 16 vCPUs (AMD EPYC).", "r²SCAN relaxation of the perfect cell in VASP, with core levels (216 atoms): 403 s on 16 vCPUs (AMD EPYC).", "r²SCAN relaxation in VASP, with no result: 1,777 s on 16 vCPUs (Intel Xeon).", "r²SCAN relaxation in VASP, with core levels and a triplet's single point (217 atoms): 1,812 s on 32 vCPUs (AMD EPYC).", "r²SCAN single point in VASP, and its Bader charges in critic2, 4 runs (216 to 217 atoms): 897 to 1,223 s each on 16 vCPUs (AMD EPYC, Intel Xeon).", "r²SCAN single points without a core hole and with each, in VASP, from a semilocal warm-up, 5 runs (216 to 217 atoms): 807 to 2,700 s each on 16 vCPUs (AMD EPYC, Intel Xeon).", "HSE06 single point without a core hole, in VASP, from a semilocal warm-up, 6 runs (216 to 217 atoms): 1,335 to 3,014 s each on 16 vCPUs (AMD EPYC, Intel Xeon).", "HSE06 single point with a core hole, in VASP, from a semilocal warm-up, 6 runs (216 to 217 atoms): 1,573 to 2,392 s each on 16 vCPUs (AMD EPYC).", "PBEsol single points without a core hole and with each, in VASP, from a semilocal warm-up, 5 runs (216 to 217 atoms): 379 to 1,050 s each on 16 vCPUs (AMD EPYC).", "PBEsol single point without a core hole, in VASP, from a semilocal warm-up (216 atoms): 180 s on 16 vCPUs (AMD EPYC)."]}